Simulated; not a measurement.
{"formula": "KMn2Cr3Te8", "space_group": "C2/m", "property": "orbital make-up of the electronic states", "method": {"name": "r²SCAN+rVV10, with Löwdin's projections of the states", "program": "our DFT code", "known_error": "In our tests on 61 crystals, our DFT code and VASP agreed within 0.05 eV on a centre and 1 point on a share nine times in ten, but another choice of orbitals often changes a share by 10 to 60% of itself, and typically moves a centre by 0.1 eV, or by 0.3 for an early metal's d and 0.7 for a metal's p."}, "notes": ["Our DFT code projects the states on free atoms' orbitals, made orthogonal by Löwdin's method, and our own script averages over energy, so counts and shares are approximate.", "A shell's centre is the mean energy of the middle 80% of its filled states, over all its element's atoms, and its marks are the means around their 10% and 90% points. Its count includes its share of the bonds, so a formally empty shell has one too.", "Energies are from the Fermi level, and states are counted down to −12 eV, or −17 for K 3p, Cr 3d, Te 5s and Te 5p. A shell may have gaps between its marks, so its centre is a mean and needn't be a level. Weight in a distant band can pull a mark far out, and the centre too.", "Densities of states are of both spins, and are converged to about 5%, except beside narrow peaks and in dips. Those at the Fermi level are averaged over about 0.1 eV, so beside a steep edge they take in its tail.", "The empty d shell of K isn't projected on, though those of Ca, Sr and Ba are. So the other atoms' figures take in part of that weight, and can read up to about a fifth higher than they would beside one of those three.", "The rest of the states lies in shells that aren't named, such as most elements' outer s, or in no orbital, as between the atoms. Most metals' empty p shells aren't projected on, so their neighbours' counts and shares take in part of that weight.", "These states are calculated without spin–orbit coupling, which would split Te 5p.", "The remaining notes are on the crystal's structure and ground state.", "r²SCAN+rVV10 can give a metal moments that are too large, or that the real one lacks, and can choose the wrong order."], "values": {"filled_shells": {"K 3p": {"electrons_per_atom": 6.0, "centre_eV": -14.76, "lower_mark_eV": -14.9, "upper_mark_eV": -14.7}, "Mn 3d": {"electrons_per_atom": 5.4, "centre_eV": -3.39, "lower_mark_eV": -4.4, "upper_mark_eV": -1.6}, "Cr 3d": {"electrons_per_atom": 4.9, "centre_eV": -2.12, "lower_mark_eV": -4.2, "upper_mark_eV": -1.0}, "Te 5s": {"electrons_per_atom": 1.8, "centre_eV": -11.14, "lower_mark_eV": -12.0, "upper_mark_eV": -8.5}, "Te 5p": {"electrons_per_atom": 4.6, "centre_eV": -2.74, "lower_mark_eV": -4.8, "upper_mark_eV": -0.8}}, "states_at_the_fermi_level_per_eV_per_atom": 0.38, "mean_states_per_eV_per_atom_in_ranges_from_the_fermi_level": {"−1.5 to 0 eV": 0.62, "−0.3 to 0 eV": 0.48, "0 to 0.3 eV": 0.26, "0 to 1.5 eV": 0.32}, "shares_at_the_fermi_level_percent": {"Te 5p": 72, "Cr 3d": 13, "Mn 3d": 8, "Te 5s": 2, "the rest": 5}, "states_at_the_fermi_level_per_eV_per_atom_of_its_element": {"Mn 3d": 0.22, "Cr 3d": 0.23, "Te 5s": 0.013, "Te 5p": 0.47}}, "structure": {"cell": {"a": 20.334, "b": 3.982, "c": 9.686, "beta": 105.02}, "sites": [["K", "2a", 0, 0, 0], ["Mn", "4i", 0.2054, 0, 0.8415], ["Cr", "2d", 0, 0.5, 0.5], ["Cr", "4i", 0.1593, 0, 0.4888], ["Te", "4i", 0.0716, 0, 0.6616], ["Te", "4i", 0.2595, 0, 0.3441], ["Te", "4i", 0.3378, 0, 0.0052], ["Te", "4i", 0.4129, 0, 0.6733]], "relaxed_in": "r²SCAN+rVV10", "starting_structure": "a calculated one, made by putting other elements into a structure from the Materials Project or the Crystallography Open Database and relaxing it with the learned potential PET-OMat"}, "ground_state": {"method": "r²SCAN+rVV10", "program": "our DFT code", "energy_above_hull_meV_per_atom": 13, "magnetic_order": "ferromagnetic"}, "notes_on_the_results": {"notes": ["Within 1.5 eV of the Fermi level the density of states, per eV and atom and averaged over about 0.1 eV, is highest (1.26) at the lower end of that range. Within 1.5 eV of the Fermi level it is lowest (0.081) at +0.80 eV."]}, "run_times": {"this_property": ["Our DFT code, r²SCAN+rVV10 single point with density of states (14 atoms, 324 k-points, 2,023-point k-mesh for the density of states, spin-polarised): 10 min on 16 vCPUs (Intel Xeon)."]}}